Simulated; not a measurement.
{"formula": "Li2CrF6", "space_group": "P2_1/c", "property": "Raman spectrum", "method": {"name": "harmonic modes at Γ, from force constants by displacements in r²SCAN+U", "program": "The DFT code, with our own scripts for the modes and their symmetries", "known_error": "In our tests on 11 magnets with a gap, ten of them with a U, half of 62 measured Raman lines were met within 1.2%, and nine in ten within 3.8%."}, "notes": ["Only a few kinds of bond are examined in naming a mode's motion, so it may also stretch others.", "Scattering by magnons is left out.", "The remaining notes are on the crystal's structure and ground state.", "In our tests on five chlorides and bromides, the gap in r²SCAN with a U was up to 1.5 eV too narrow. We have tested no fluoride, whose gap may be several eV too narrow.", "r²SCAN+U can choose the wrong magnetic order, or give one to a crystal that really has none."], "caution": "The crystal's structure or ground state is in some doubt; see the notes after the results.", "values": {"lines_allowed_by_symmetry": 24, "strongest_line_cm-1": null, "strongest_line_percent_of_area": null, "strongest_line_efficiency_1e-9_per_cm_per_sr": null, "total_efficiency_1e-9_per_cm_per_sr": null, "lines": [{"frequency_cm-1": 67, "symmetry": "Ag", "kinetic_energy_and_motion": "F 100%; turns CrF₆ groups"}, {"frequency_cm-1": 111, "symmetry": "Bg", "kinetic_energy_and_motion": "F 100%; turns CrF₆ groups"}, {"frequency_cm-1": 148, "symmetry": "Ag", "kinetic_energy_and_motion": "F 90%; turns CrF₆ groups"}, {"frequency_cm-1": 149, "symmetry": "Bg", "kinetic_energy_and_motion": "F 90%; turns CrF₆ groups"}, {"frequency_cm-1": 177, "symmetry": "Ag", "kinetic_energy_and_motion": "F 92%; turns CrF₆ groups"}, {"frequency_cm-1": 177, "symmetry": "Bg", "kinetic_energy_and_motion": "F 91%; turns CrF₆ groups"}, {"frequency_cm-1": 243, "symmetry": "Ag", "kinetic_energy_and_motion": "Li 77%, F 23%"}, {"frequency_cm-1": 246, "symmetry": "Bg", "kinetic_energy_and_motion": "Li 76%, F 24%"}, {"frequency_cm-1": 289, "symmetry": "Ag", "kinetic_energy_and_motion": "F 92%; bends CrF₆ groups"}, {"frequency_cm-1": 294, "symmetry": "Bg", "kinetic_energy_and_motion": "F 90%; bends CrF₆ groups"}, {"frequency_cm-1": 309, "symmetry": "Bg", "kinetic_energy_and_motion": "F 75%, Li 25%; bends CrF₆ groups"}, {"frequency_cm-1": 313, "symmetry": "Ag", "kinetic_energy_and_motion": "F 65%, Li 35%; bends CrF₆ groups"}, {"frequency_cm-1": 319, "symmetry": "Ag", "kinetic_energy_and_motion": "F 99%; bends CrF₆ groups"}, {"frequency_cm-1": 326, "symmetry": "Bg", "kinetic_energy_and_motion": "F 95%; bends CrF₆ groups"}, {"frequency_cm-1": 340, "symmetry": "Bg", "kinetic_energy_and_motion": "Li 70%, F 30%"}, {"frequency_cm-1": 346, "symmetry": "Ag", "kinetic_energy_and_motion": "Li 53%, F 47%"}, {"frequency_cm-1": 391, "symmetry": "Ag", "kinetic_energy_and_motion": "Li 92%"}, {"frequency_cm-1": 452, "symmetry": "Ag", "kinetic_energy_and_motion": "F 93%; stretches Cr–F antisymmetrically"}, {"frequency_cm-1": 452, "symmetry": "Bg", "kinetic_energy_and_motion": "F 91%; stretches Cr–F antisymmetrically"}, {"frequency_cm-1": 457, "symmetry": "Bg", "kinetic_energy_and_motion": "F 58%, Li 42%"}, {"frequency_cm-1": 511, "symmetry": "Ag", "kinetic_energy_and_motion": "F 92%; stretches Cr–F antisymmetrically"}, {"frequency_cm-1": 546, "symmetry": "Bg", "kinetic_energy_and_motion": "F 62%, Li 38%; stretches Cr–F antisymmetrically"}, {"frequency_cm-1": 613, "symmetry": "Ag", "kinetic_energy_and_motion": "F 100%; stretches Cr–F symmetrically"}, {"frequency_cm-1": 620, "symmetry": "Bg", "kinetic_energy_and_motion": "F 93%; stretches Cr–F symmetrically"}], "optical_modes_by_where_symmetry_allows_them": {"Raman": "12Ag + 12Bg", "infrared": "14Au + 13Bu"}}, "structure": {"cell": {"a": 4.56, "b": 4.562, "c": 9.878, "beta": 116.67}, "sites": [["Li", "4e", 0.3462, -0.0015, 0.3348], ["Cr", "2a", 0, 0, 0], ["F", "4e", 0.0428, 0.6919, 0.349], ["F", "4e", 0.2799, 0.2185, 0.4988], ["F", "4e", 0.348, 0.6941, 0.655]], "relaxed_in": "r²SCAN+U (U = 1 eV on Cr)", "starting_structure": "a calculated one from the Materials Project"}, "ground_state": {"method": "r²SCAN+U", "program": "dft", "energy_above_hull_meV_per_atom": 0, "magnetic_order": "ferromagnetic", "kind_of_order_is_decided_in_this_method": false}, "notes_on_the_results": {"notes": ["The lines' areas aren't calculated. The DFT code gives a magnet's only in a GGA, and in PBEsol without a U this one has no gap, or almost none.", "A separate calculation of its harmonic spectrum, by frozen waves, found no imaginary mode at its own wavevectors.", "The remaining notes are on the crystal's structure and ground state.", "The magnetic order is undecided, since the lowest states are too close to rank with confidence."]}, "run_times": {"this_property": ["r²SCAN+U finite-difference Γ-point phonons with their ground state (18 atoms, 140 k-points, spin-polarised): 28 min on 16 vCPUs (Intel Xeon).", "PBEsol single point (18 atoms, 48 k-points, spin-polarised): 6 s on 4 vCPUs (AMD EPYC).", "Together these used 7.5 vCPU-hours."]}}